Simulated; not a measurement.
{"formula": "Li2SnSiS4", "space_group": "Cm", "property": "spin–orbit splittings at the band edges", "method": {"name": "r²SCAN with spin–orbit coupling", "program": "dft", "known_error": "In our tests on 11 semiconductors with no atom heavier than tellurium, r²SCAN's split-off energies were typically 5% under the measured ones (in Carrier and Wei, arXiv:cond-mat/0403409), while its gaps are usually too narrow, and its spin splittings have had only one test against measurement (Sakano et al., arXiv:1205.3005)."}, "notes": ["The bands, and so the gap, were made self-consistent with spin–orbit coupling, with no atom moved.", "Coordinates of k are in the reciprocal axes of the conventional cell.", "The remaining notes are on the crystal's structure and ground state.", "The gap in r²SCAN is typically 20 to 30% too narrow, by our tests.", "With spin–orbit coupling a gap in r²SCAN is usually too narrow, so it needn't be nearer the real one than the gap without."], "values": {"r²SCAN_gap_without_the_coupling_eV": 2.44, "r²SCAN_gap_with_the_coupling_eV": 2.29, "valence_top_at": "near k = (0.45, 0.52, 0.04)", "conduction_bottom_at": "near k = (0.15, 0.6, −0.48)", "valence_spin_splitting_meV": 4, "valence_spin_splitting_coefficient_α_eV_Å": 0.17, "conduction_spin_splitting_meV": 270}, "structure": {"cell": {"a": 8.253, "b": 9.085, "c": 5.903, "beta": 130.58}, "sites": [["Li", "4b", 0, 0.2468, 0], ["Sn", "2a", 0.0512, 0, 0.5317], ["Si", "2a", 0.4823, 0, 0.4746], ["S", "2a", 0.1551, 0, 0.0672], ["S", "2a", 0.4684, 0, 0.8252], ["S", "4b", 0.1441, 0.3087, 0.5107]], "relaxed_in": "r²SCAN", "starting_structure": "a calculated one from the Open Quantum Materials Database"}, "ground_state": {"method": "r²SCAN", "program": "dft", "energy_above_hull_meV_per_atom": 13, "magnetic_order": "none"}, "notes_on_the_results": {"notes": ["Without the coupling, neither edge is a threefold level that lies clear of the other bands, so no split-off energy is given.", "Spins at the valence edge: the band's two branches lie 3.7 meV apart. The edge lies 0.048 Å⁻¹ from the zone-boundary point k = (0.5, 0.5, 0), where time reversal makes them meet, and 1.2 meV higher than the band there. Near that point they part by 2αk, with a linear coefficient α of 0.17 eV Å roughly along [1 3 1] and next to nothing across it. The edge was found in a direction in which α is under 0.05 eV Å. The spins keep mostly to one axis, roughly along [1 −1 −3]. Their component along it makes up 98% of their squared length, with each direction of k weighted by its splitting squared. The points that are equivalent to it, or nearly, have other axes, and over them all the share is 94%. Rashba's pattern makes up 36% of the spins' squared length, with the same weights.", "Spins at the conduction edge: the band's two branches lie 268 meV apart. The edge is a valley away from the k-points at which time reversal makes them meet, so it has no linear coefficient. Of such points the band comes nearest to the edge at the zone-boundary point k = (1, 0, −0.5), 162 meV higher, near which its branches part by 2αk, with α of 0.75 eV Å roughly along [1 0 1], 0.25 along [0 1 0], and next to nothing at right angles to both."]}, "run_times": {"this_property": ["r²SCAN+SOC single point with band energies (8 atoms, 60 k-points, with a search for the band edges over many further k-points): 11 s on 16 vCPUs (AMD EPYC)."]}}